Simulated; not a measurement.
{"formula": "K2BiInO4", "space_group": "P2/m", "property": "effective masses", "method": {"name": "r²SCAN without spin–orbit coupling or phonons, as the bare bands' conductivity masses, averaged over each edge's carriers at 300 K", "program": "The DFT code and BoltzTraP2 26.3.1", "known_error": "Without spin–orbit coupling, masses in compounds of Tl, Pb, Bi, Po or At can be far off, and in our tests on two lead chalcogenides were about four times the measured ones or more."}, "notes": ["A carrier's mass is the harmonic mean over directions.", "The distance to the next band is the least at one k-point, among the states within 0.1 eV of the edge.", "Spin–orbit coupling on its heavy atoms can change the masses markedly.", "Coordinates of k are in the reciprocal axes of the conventional cell.", "The remaining notes are on the crystal's structure and ground state.", "The gap of an oxide of Zn, Cd, In or tetravalent Sn in r²SCAN is often half the real one.", "With spin–orbit coupling a gap in r²SCAN is usually too narrow, so it needn't be nearer the real one than the gap without."], "structure": {"cell": {"a": 6.024, "b": 3.447, "c": 6.463, "beta": 107.77}, "sites": [["K", "1a", 0, 0, 0], ["K", "1e", 0.5, 0.5, 0], ["Bi", "1f", 0, 0.5, 0.5], ["In", "1g", 0.5, 0, 0.5], ["O", "2m", 0.2533, 0, 0.6961], ["O", "2n", 0.2858, 0.5, 0.3115]], "relaxed_in": "r²SCAN", "starting_structure": "a calculated one from the Alexandria database"}, "values": {"electron_mass_mₑ": 0.58, "electron_masses_by_direction_mₑ": {"along b": 0.42, "at 2° from a": 0.45, "at 2° from the normal to the ab plane": 1.6}, "electron_density_of_states_mass_mₑ": 0.65, "effective_density_of_conduction_states_at_300_K_per_cm3": 1.3e+19, "conduction_bottom_at": "zone-boundary point k = (0, 0, 0.5)", "distance_to_the_next_conduction_band_eV": 1.15, "hole_mass_mₑ": 1.8, "hole_masses_by_direction_mₑ": {"at 2° from a": 0.89, "along b": 2.9, "at 2° from the normal to the ab plane": 4.6}, "hole_density_of_states_mass_mₑ": 2.0, "effective_density_of_valence_states_at_300_K_per_cm3": 7e+19, "valence_top_at": "zone-boundary point k = (0, 0.5, 0.5)", "distance_to_the_next_valence_band_eV": 1.48}, "ground_state": {"method": "r²SCAN", "program": "dft", "energy_above_hull_meV_per_atom": 82, "magnetic_order": "none"}, "run_times": {"this_property": ["r²SCAN single point with band energies (8 atoms, 72 k-points, bands at 113 k-points): 11 s on 4 vCPUs (Intel Xeon).", "r²SCAN single point with band energies, 4 runs (8 atoms, 72 k-points): from 4 s to 10 s (both of those: bands at 320 k-points) on 16 vCPUs (Intel Xeon), summing to 26 s.", "BoltzTraP2, band interpolation and Boltzmann transport (8 atoms, 2 bands, 624 irreducible k-points): 12 s on 4 vCPUs (Intel Xeon).", "Together these used 8.5 vCPU-minutes."]}}